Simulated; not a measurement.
{"material": "amorphous SiO₂/largely crystalline HfO₂ with an oxide layer of 75% Ti and 25% Ge", "family": "dipole layers between amorphous silica and largely crystalline hafnia", "design": {"dopant": "Ti", "codopant": "Ge", "share": 25}, "added_cations_1e14_per_cm2": {"Ge": 1.81, "Ti": 5.44}, "method": "Learned potentials made this structure. NEP89 quenched the two films, and PET-MAD relaxed them, and then, with every mass set to 25 u, melted the middle of the stack at 5000 K, held it at 3200 K for 4.5 ps, cooled it to 1400 K in 9 ps and then to 100 K, and relaxed it. r²SCAN at 500 eV (PAW, Γ point, dipole correction) then relaxed it for up to 12 steps, towards 0.12 eV/Å. Atoms tagged 0 stayed where the potentials put them, and those tagged 2 moved as one body. The undoped stacks' and crystalline oxides' values were calculated beforehand in the DFT code, with the same PAW files. A threshold shift is the vacuum step of a blank, which is the same stack with a layer of HfO₂, less this stack's.", "check_against_measurements": "This method missed its check: for six elements, differences between mean shifts were 0.32 V off, where 0.25 was allowed and predicting no change gives 0.44. That supports a large change's direction, and not its size. The other quantities are unchecked. No measured shift was compared for Ge. Measured with Ti alone, in other stacks: about +0.25 V for 1 nm of its oxide (Maeng et al., Applied Physics Letters 96, 082905, 2010).", "limits": "There is no silicon channel, gate metal or fixed charge, and the layer was put at the interface by hand. The potentials have no explicit long-range electrostatics. PET-MAD's energies favour large dipoles more than r²SCAN's do, so it probably exaggerates differences between layers. The slab's free faces can set its gap. The melt's height is fixed by an assumed volume for each oxide, which the added thickness mostly repeats.", "note": "This is one small glass. Its step scatters from glass to glass by 0.6 to 1.2 V, depending on the layer, so only the mean of many is a prediction. A state's shares are as the DFT code divides it among the atoms, and another division would give other shares.", "zero_of_the_shifts": "The blank only adds HfO₂ to HfO₂, which should shift nothing, yet its vacuum step lies 0.26 ± 0.05 V from that of the stack with no layer, for an unknown cause. So the zero of these shifts is unsure by about that much, and those from the blank were mostly more negative than the measured ones. This layer's mean shift is negative from the blank and positive from the stack with no layer, so the calculation doesn't show which way it moves a threshold.", "threshold_shift_of_all_cells_V": {"mean": -0.078, "standard_error": 0.054, "cells": 124, "mean_from_the_stack_with_no_layer": 0.187}, "r2SCAN": {"vacuum_step_hafnia_less_silica_eV": -1.261, "slab_gap_eV": 2.457, "highest_filled_state_shares": {"O": 0.94, "Si": 0.0, "Hf": 0.06, "Ti": 0.0, "Ge": 0.0}, "lowest_empty_state_shares": {"O": 0.22, "Si": 0.0, "Hf": 0.02, "Ti": 0.75, "Ge": 0.01}, "threshold_shift_V": 0.17, "largest_force_left_eV_per_angstrom": 0.084, "dopants": {"Ge": {"effective_coordination_number": 3.97, "oxygen_bond_angstrom": 1.764, "share_of_its_oxygens_on_Si": 0.12, "share_of_its_oxygens_on_Hf": 0.62}, "Ti": {"effective_coordination_number": 4.37, "oxygen_bond_angstrom": 1.867, "share_of_its_oxygens_on_Si": 0.41, "share_of_its_oxygens_on_Hf": 0.36}}, "Si_O_Si_bridges": 42, "oxygens_on_one_Si": 12, "O_O_bonds": 0}, "structure_from_the_learned_potentials": {"cell_angstrom": [10.5, 10.5, 29.0], "elements": "O O O Si O O Si Si O O O O O O Si O O Si Si O O O Si O O Si Si Si Si O O O Si Si O O O O O O O O O Si O Si O O O O O O Si Si Si O Si O Si O Si O O Si O Si Si O O O O O O O Hf Hf O O O Hf O O O Hf O Hf Hf O O O O Hf O Hf O O Hf O Hf O Hf O O Hf O Hf O O O O O O Hf O O O O Hf Hf Hf O O O O O Hf O Hf O O O Hf Hf Hf O O Hf O Hf O O O O O Ti O Ge O O O O O O Ti O O O O O Ti O O Ti Ti O Ti O Ge", "tags": "010101000100110001111001111100000010100001110011001100111000000011110011212111122111122221111111211112222122122221112211222111121211211221221121111111111111111111111111", "positions_angstrom": [[1.491, 1.993, 8.769], [6.502, 3.092, 12.011], [9.067, 2.102, 5.263], [6.568, 7.149, 13.019], [9.126, 8.83, 7.421], [6.463, 5.639, 12.425], [10.117, 4.784, 8.145], [3.852, 3.66, 6.432], [1.049, 8.034, 7.488], [4.579, 9.216, 10.146], [8.272, 7.332, 5.421], [5.706, 0.946, 7.99], [7.483, 1.969, 9.872], [0.075, 10.259, 8.698], [5.2, 6.271, 7.047], [8.322, 10.027, 5.226], [3.523, 3.583, 7.992], [1.035, 0.646, 9.59], [6.91, 4.244, 13.09], [2.352, 3.88, 10.3], [8.831, 9.638, 11.719], [2.605, 4.09, 5.52], [10.39, 8.672, 8.424], [2.267, 10.179, 9.984], [0.055, 9.592, 14.066], [7.33, 1.833, 11.497], [7.289, 9.574, 11.168], [0.942, 4.478, 10.834], [1.323, 4.971, 5.894], [8.034, 4.657, 5.617], [4.728, 7.453, 6.041], [4.507, 6.543, 8.494], [7.152, 0.854, 8.741], [3.943, 8.838, 6.337], [2.662, 7.466, 10.073], [4.949, 4.838, 6.342], [10.246, 4.572, 9.721], [9.481, 3.463, 7.441], [6.614, 1.457, 5.544], [8.233, 0.871, 7.522], [0.058, 4.29, 5.155], [7.274, 9.896, 9.555], [0.699, 3.911, 14.915], [3.901, 7.98, 9.194], [1.112, 4.947, 7.523], [1.286, 8.006, 5.875], [0.4, 0.927, 11.055], [3.874, 1.63, 9.916], [4.82, 10.1, 5.91], [6.773, 6.34, 7.308], [0.44, 3.588, 12.075], [0.019, 7.88, 9.841], [9.26, 3.594, 5.824], [5.319, 1.043, 6.4], [2.878, 2.769, 9.235], [5.142, 7.365, 13.797], [3.722, 0.088, 10.563], [9.29, 6.03, 7.506], [9.034, 8.709, 5.796], [0.013, 8.662, 5.147], [8.076, 6.075, 6.424], [2.578, 8.879, 5.486], [1.52, 6.485, 5.398], [8.101, 0.973, 5.899], [6.701, 8.19, 11.763], [1.253, 7.466, 10.85], [0.922, 8.203, 13.826], [1.097, 5.967, 11.391], [3.565, 8.89, 7.916], [4.25, 2.17, 6.004], [3.707, 0.282, 12.176], [6.57, 0.416, 11.791], [6.854, 5.496, 23.147], [8.89, 1.592, 18.133], [4.141, 5.733, 23.247], [6.644, 9.568, 18.087], [3.316, 2.954, 16.461], [1.949, 4.37, 19.907], [5.206, 3.048, 18.81], [4.258, 1.83, 23.286], [8.165, 0.381, 23.289], [7.25, 3.462, 17.208], [7.21, 4.156, 19.875], [10.382, 8.684, 18.319], [6.127, 1.063, 17.273], [6.923, 7.423, 22.46], [1.359, 3.689, 21.677], [5.22, 7.446, 23.679], [10.439, 3.613, 23.266], [4.168, 8.031, 16.341], [3.039, 2.723, 13.778], [2.221, 5.879, 18.719], [5.976, 5.885, 16.235], [6.659, 2.203, 15.582], [8.168, 1.649, 20.891], [0.737, 9.768, 16.733], [9.516, 9.204, 23.082], [3.294, 9.803, 21.043], [5.957, 4.953, 18.135], [5.418, 8.268, 18.898], [0.339, 1.587, 18.948], [7.982, 8.181, 23.853], [8.268, 6.306, 21.315], [9.132, 5.233, 22.84], [5.649, 2.08, 21.853], [3.898, 1.796, 17.933], [2.672, 2.24, 22.204], [4.852, 5.52, 21.432], [2.142, 8.076, 17.983], [2.287, 5.146, 22.683], [2.936, 0.122, 23.446], [8.441, 9.137, 21.371], [6.343, 4.002, 21.698], [8.59, 2.214, 15.214], [2.31, 1.819, 19.053], [2.587, 7.188, 20.309], [10.215, 6.893, 23.326], [4.131, 9.06, 22.916], [7.784, 7.007, 16.124], [7.179, 2.092, 19.065], [4.589, 3.78, 23.761], [5.449, 0.141, 23.406], [7.976, 3.42, 22.745], [9.144, 5.148, 15.985], [0.05, 6.882, 19.251], [9.058, 5.569, 19.557], [0.62, 10.226, 19.559], [9.343, 1.925, 22.623], [1.365, 5.532, 16.893], [0.164, 0.475, 23.233], [4.124, 5.645, 18.266], [9.387, 3.276, 16.782], [6.785, 0.24, 21.78], [3.613, 8.731, 19.363], [3.28, 5.322, 14.902], [2.835, 7.473, 23.142], [1.645, 0.344, 21.713], [2.195, 8.268, 14.813], [1.251, 6.951, 21.935], [5.756, 8.894, 21.513], [0.317, 1.954, 21.03], [10.418, 5.189, 21.265], [0.793, 8.92, 22.049], [6.286, 0.407, 19.705], [10.008, 0.285, 12.465], [8.527, 9.171, 18.502], [2.51, 3.775, 15.103], [5.335, 1.078, 14.54], [0.507, 1.91, 16.778], [3.636, 10.221, 17.836], [0.268, 6.742, 14.177], [0.257, 1.469, 13.855], [7.64, 6.178, 18.227], [2.719, 9.08, 16.443], [6.223, 3.807, 14.485], [8.74, 1.754, 12.363], [6.932, 8.708, 16.341], [1.207, 8.359, 12.213], [8.536, 4.271, 13.275], [9.957, 3.187, 13.485], [9.867, 3.911, 18.685], [7.731, 7.172, 14.136], [3.727, 1.065, 13.828], [0.755, 0.568, 15.455], [2.578, 0.34, 15.238], [4.514, 6.601, 15.299], [9.789, 7.509, 16.606], [0.139, 6.105, 15.816]]}, "structure_after_r2SCAN": {"cell_angstrom": [10.5, 10.5, 29.0], "elements": "O O O Si O O Si Si O O O O O O Si O O Si Si O O O Si O O Si Si Si Si O O O Si Si O O O O O O O O O Si O Si O O O O O O Si Si Si O Si O Si O Si O O Si O Si Si O O O O O O O Hf Hf O O O Hf O O O Hf O Hf Hf O O O O Hf O Hf O O Hf O Hf O Hf O O Hf O Hf O O O O O O Hf O O O O Hf Hf Hf O O O O O Hf O Hf O O O Hf Hf Hf O O Hf O Hf O O O O O Ti O Ge O O O O O O Ti O O O O O Ti O O Ti Ti O Ti O Ge", "tags": "010101000100110001111001111100000010100001110011001100111000000011110011212111122111122221111111211112222122122221112211222111121211211221221121111111111111111111111111", "positions_angstrom": [[1.491, 1.993, 8.769], [6.238, 3.352, 11.777], [9.067, 2.102, 5.263], [6.14, 7.411, 12.863], [9.126, 8.83, 7.421], [6.046, 5.952, 12.16], [10.117, 4.784, 8.145], [3.852, 3.66, 6.432], [1.049, 8.034, 7.488], [4.476, 9.252, 10.166], [8.272, 7.332, 5.421], [5.706, 0.946, 7.99], [7.406, 2.08, 9.773], [0.028, 10.262, 8.72], [5.2, 6.271, 7.047], [8.322, 10.027, 5.226], [3.523, 3.583, 7.992], [0.965, 0.688, 9.597], [6.564, 4.578, 12.808], [2.289, 3.857, 10.333], [8.645, 9.869, 11.843], [2.605, 4.09, 5.52], [10.39, 8.672, 8.424], [2.172, 10.215, 10.024], [0.197, 9.974, 13.795], [7.118, 2.079, 11.375], [7.154, 9.79, 11.191], [0.89, 4.498, 10.852], [1.323, 4.971, 5.894], [8.034, 4.657, 5.617], [4.728, 7.453, 6.041], [4.507, 6.543, 8.494], [7.152, 0.854, 8.741], [3.943, 8.838, 6.337], [2.632, 7.424, 10.001], [4.949, 4.838, 6.342], [10.224, 4.603, 9.718], [9.481, 3.463, 7.441], [6.614, 1.457, 5.544], [8.233, 0.871, 7.522], [0.058, 4.29, 5.155], [7.271, 9.956, 9.574], [0.261, 4.255, 14.828], [3.886, 7.981, 9.19], [1.112, 4.947, 7.523], [1.286, 8.006, 5.875], [0.274, 1.087, 11.015], [3.846, 1.645, 9.913], [4.82, 10.1, 5.91], [6.773, 6.34, 7.308], [0.251, 3.696, 12.088], [-0.001, 7.866, 9.832], [9.26, 3.594, 5.824], [5.319, 1.043, 6.4], [2.855, 2.786, 9.238], [4.677, 7.7, 13.548], [3.629, 0.124, 10.584], [9.29, 6.03, 7.506], [9.034, 8.709, 5.796], [0.013, 8.662, 5.147], [8.076, 6.075, 6.424], [2.578, 8.879, 5.486], [1.52, 6.485, 5.398], [8.101, 0.973, 5.899], [6.464, 8.445, 11.673], [1.253, 7.462, 10.814], [0.899, 8.506, 13.67], [1.095, 5.984, 11.409], [3.565, 8.89, 7.916], [4.25, 2.17, 6.004], [3.533, 0.406, 12.188], [6.373, 0.652, 11.681], [6.3, 6.189, 22.973], [8.488, 2.29, 17.983], [3.588, 6.426, 23.073], [6.104, 10.165, 17.891], [2.866, 3.407, 16.336], [1.365, 4.911, 19.677], [4.753, 3.672, 18.617], [3.704, 2.523, 23.112], [7.612, 1.074, 23.115], [6.801, 4.082, 17.01], [6.702, 4.818, 19.707], [9.839, 9.364, 18.157], [5.669, 1.662, 17.094], [6.369, 8.116, 22.286], [0.806, 4.382, 21.504], [4.666, 8.139, 23.506], [9.886, 4.306, 23.092], [3.967, 8.643, 16.256], [2.605, 3.038, 13.655], [1.711, 6.473, 18.565], [5.377, 6.445, 16.022], [6.287, 2.785, 15.439], [7.627, 2.343, 20.726], [0.365, 10.225, 16.537], [8.962, 9.897, 22.908], [2.727, 10.426, 20.882], [5.438, 5.567, 17.916], [5.041, 8.782, 18.802], [-0.064, 2.288, 18.809], [7.428, 8.874, 23.679], [7.715, 6.999, 21.142], [8.578, 5.926, 22.666], [5.095, 2.773, 21.679], [3.503, 2.322, 17.844], [2.118, 2.933, 22.03], [4.298, 6.213, 21.258], [1.809, 8.643, 17.878], [1.734, 5.839, 22.51], [2.383, 0.815, 23.272], [7.887, 9.83, 21.197], [5.79, 4.695, 21.524], [8.204, 2.814, 15.062], [1.94, 2.316, 19.007], [2.073, 7.745, 20.182], [9.661, 7.586, 23.152], [3.577, 9.753, 22.742], [7.216, 7.548, 15.981], [6.74, 2.74, 18.882], [4.035, 4.474, 23.587], [4.896, 0.834, 23.232], [7.423, 4.113, 22.571], [8.697, 5.743, 15.8], [-0.497, 7.589, 19.094], [8.519, 6.235, 19.388], [0.071, 10.909, 19.356], [8.789, 2.618, 22.449], [0.848, 6.171, 16.753], [-0.39, 1.168, 23.06], [3.591, 6.231, 18.109], [9.037, 3.896, 16.593], [6.232, 0.933, 21.606], [3.237, 9.246, 19.33], [2.839, 5.701, 14.728], [2.281, 8.166, 22.968], [1.091, 1.037, 21.539], [2.121, 8.462, 14.749], [0.698, 7.644, 21.761], [5.203, 9.587, 21.339], [-0.226, 2.641, 20.867], [9.869, 5.877, 21.079], [0.24, 9.613, 21.875], [5.774, 1.066, 19.509], [9.823, 0.588, 12.441], [8.01, 9.885, 18.312], [2.076, 4.159, 14.929], [5.044, 1.57, 14.369], [0.172, 2.433, 16.697], [3.343, 10.723, 17.792], [-0.053, 7.247, 14.07], [-0.245, 1.79, 13.908], [7.113, 6.796, 18.015], [2.496, 9.571, 16.39], [5.842, 4.259, 14.212], [8.496, 2.063, 12.266], [6.519, 9.316, 16.149], [1.32, 8.413, 12.115], [8.192, 4.645, 12.984], [9.548, 3.527, 13.389], [9.37, 4.627, 18.48], [7.252, 7.459, 14.008], [3.448, 1.427, 13.71], [0.546, 1.092, 15.422], [2.373, 0.738, 15.192], [3.868, 7.188, 15.06], [9.225, 8.157, 16.45], [-0.384, 6.793, 15.72]]}, "run_times": ["melt and quench of 2 cells with the learned potential PET-MAD, 64 runs (168 atoms): 2,078 to 5,121 s each on 4 vCPUs (AMD EPYC, Intel Xeon).", "r²SCAN relaxation, 128 runs (168 atoms): 101 to 669 s each on 16 vCPUs (AMD EPYC, Intel Xeon).", "HSE06 single point, 4 runs (168 atoms): 376 to 597 s each on 16 vCPUs (AMD EPYC)."]}